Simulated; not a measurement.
{"material": "amorphous Si₈₀N₂₀ at 2.373 g/cm³", "nominal_atomic_percent": {"N": 20.0, "Si": 80.0}, "how_its_cells_were_made": "Learned potentials (NEPs) cooled 6 melts of about 100 atoms (starting temperature 2700 to 3200 K) at 5.1 to 90 K/ps, at the stated density. Of several coolings of each, the amorphous one of lowest energy was annealed by the learned potential PET-MAD. The amorphous ones were 4 from NEP89 and 2 from the NEP fitted to PBEsol. VASP, in r²SCAN+rVV10 without spin, then relaxed each glass's atoms at 0 K. Springs hindered gas molecules from forming while it was hot. The density is an input. So fast a quench leaves far more dangling bonds than a real film has, and the composition may really crystallise or unmix.", "cell": "Number 1 of 6. One cell's values scatter about the glass's.", "atoms_in_the_cell": {"N": 20, "Si": 80}, "structure": {"method": "A learned potential's quench, last relaxed in r²SCAN+rVV10 by our DFT code.", "cubic_cell_side_angstrom": 12.092, "positions_angstrom": {"N": [[2.49, 1.14, 8.05], [4.17, 11.78, 1.06], [1.51, 11.85, 0.24], [3.74, 8.37, 10.27], [4.56, 2.57, 9.85], [4.49, 2.4, 6.93], [0.64, 11.93, 9.72], [1.17, 9.39, 10.75], [7.78, 3.61, 10.17], [3.43, 0.18, 10.46], [3.33, 2.17, 0.33], [5.34, 0.26, 8.38], [12.05, 2.24, 8.53], [1.64, 7.89, 8.49], [2.75, 10.47, 8.48], [7.23, 1.81, 7.06], [6.15, 0.32, 11.11], [6.29, 3.27, 4.94], [5.86, 4.21, 7.93], [8.32, 5.38, 8.55]], "Si": [[7.98, 4.12, 11.82], [7.19, 10.84, 2.01], [0.3, 4.41, 11.77], [1.28, 11.44, 1.94], [6.41, 4.78, 4.04], [5.78, 1.82, 4.0], [5.75, 4.19, 0.52], [5.8, 0.15, 0.77], [9.16, 0.25, 8.83], [1.47, 7.89, 5.32], [2.4, 5.06, 10.78], [2.36, 9.09, 9.5], [6.61, 6.45, 5.69], [6.97, 0.25, 7.75], [9.94, 1.03, 1.79], [8.93, 11.4, 0.54], [3.1, 2.92, 1.95], [3.04, 0.47, 0.0], [5.28, 8.14, 9.39], [3.64, 7.01, 11.45], [3.47, 11.33, 2.65], [1.49, 2.52, 7.66], [11.99, 7.69, 8.72], [1.72, 2.65, 5.21], [7.06, 11.86, 4.2], [2.49, 6.96, 7.25], [8.41, 8.81, 7.75], [7.31, 9.31, 9.99], [10.36, 4.36, 4.4], [10.5, 10.58, 4.15], [10.74, 10.08, 0.05], [11.74, 9.87, 2.21], [4.85, 7.48, 7.07], [2.28, 4.74, 8.41], [3.46, 1.46, 3.83], [0.04, 1.21, 2.57], [11.24, 7.84, 5.71], [6.49, 8.66, 2.16], [9.1, 3.85, 9.02], [4.95, 0.83, 9.97], [4.85, 9.34, 5.68], [7.13, 9.94, 5.79], [1.61, 10.28, 5.18], [11.8, 8.32, 10.94], [8.58, 2.84, 1.54], [11.64, 0.44, 8.49], [11.62, 7.53, 2.39], [9.88, 8.3, 3.88], [3.99, 3.34, 11.32], [11.4, 3.57, 9.58], [4.59, 4.98, 2.38], [0.82, 3.3, 1.78], [3.25, 10.67, 6.74], [11.79, 11.18, 6.22], [6.83, 4.81, 9.25], [6.08, 3.01, 6.63], [0.54, 11.0, 11.19], [4.35, 3.42, 8.35], [2.29, 11.98, 9.21], [10.52, 5.73, 6.27], [7.68, 11.66, 10.66], [11.3, 6.48, 0.29], [8.93, 2.14, 7.39], [4.02, 0.77, 7.23], [8.46, 6.44, 7.18], [7.35, 7.76, 12.04], [8.95, 6.1, 0.6], [12.06, 1.14, 4.95], [8.61, 4.86, 2.8], [6.36, 2.19, 1.76], [3.39, 7.09, 2.02], [11.87, 5.37, 8.17], [9.22, 0.47, 3.92], [10.04, 2.19, 5.3], [4.35, 9.09, 3.2], [7.56, 8.12, 4.24], [5.86, 6.34, 10.82], [1.43, 6.6, 3.37], [0.61, 4.4, 3.82], [10.72, 9.28, 7.46]]}}, "density": {"method": "It's an input.", "g_per_cm3": 2.37}, "pressure": {"method": "The static pressure at that density, in r²SCAN+rVV10 by our DFT code.", "known_error": "It was within 1.5 GPa of VASP's in 19 films. It depends on the quench, and isn't a prediction of a deposited film's stress.", "gpa": -2.4}, "thermal_conductivity": {"method": "Calculated by the harmonic theory of Allen and Feldman, in r²SCAN+rVV10 without spin, by our plane-wave PAW DFT code. That relaxed the cell's atoms again at its volume, to 0.003 eV/Å, and found its force constants by perturbation theory, at 500 eV and the k-point (¼, ¼, ¼). They were interpolated to 4×4×4 wavevectors. The long-ranged forces of the Born charges are left out in this cell, where the filled and empty levels at that k-point, which may be a defect's, lie within 0.5 eV, and the levels there are smeared by 0.05 eV. A mode's diffusivity sums its couplings to the others by the heat flux, and we gave that sum's delta function a Gaussian's standard deviation of 1.2 meV, which is four spacings of the lower half of the modes. The modes have Bose–Einstein statistics, and the structure is frozen at every temperature. Anharmonicity, the long free paths of sound waves, any electrons' heat and a film's interfaces are left out.", "known_error": "It failed its check, and can read far too low. For 17 films of silicon nitride, silicon and carbon at room temperature, it gave a median 0.7 of the measured value, and 0.4 to 1.0 for eight in ten. It told them apart no better than one constant does. Hydrogenated silicon came out at a third of the measured value, and a bulk diamond-like carbon at under a tenth. Three carbon films read 0.8 to 1.5 at room temperature, and 0.4 to 0.9 at 100 K.", "cautions": ["Some of these results are doubtful; see the notes after them."], "at_300_k_w_per_m_k": 0.724, "along_x_y_and_z_at_300_k_w_per_m_k": [0.727, 0.704, 0.74], "by_temperature_w_per_m_k": {"100 K": 0.425, "150 K": 0.566, "200 K": 0.647, "250 K": 0.694, "300 K": 0.724, "400 K": 0.757, "500 K": 0.773, "600 K": 0.783}, "notes_on_the_results": {"cautions": ["In this cell, halving or doubling the Gaussian changes the value at 100 K by 16%."]}}, "run_times": ["r²SCAN+rVV10 relaxation, perturbation theory and Allen–Feldman sums in our DFT code (100 atoms): 603 s on 16 vCPUs (AMD EPYC)."]}